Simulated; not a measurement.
{"formula": "Gd3Ga5O12", "space_group": "Ia-3d", "property": "relaxed structure and ground state", "method": {"name": "revPBE+D3", "program": "dft", "in_general": "The crystal is relaxed with density functional theory in a plane-wave PAW code, using revPBE+D3, with spin. That is revPBE, a GGA functional, with the D3(BJ) correction for dispersion forces. DFT starts from a learned potential's guess (PET-MAD or PET-OMat) where that lies near the starting structure, and from the starting structure too where the guess goes far. A few collinear magnetic orders are tried wherever a moment survives, and the relaxation keeps the starting symmetry unless such an order lowers it. All this is at 0 K, for perfectly ordered crystals, without zero-point energy, spin–orbit coupling or a Hubbard U."}, "values": {"volume_Å3_per_atom": 12.01, "density_g_per_cm3": 7.0, "formation_energy_eV_per_atom": -2.504, "band_gap_eV": 3.35, "least_direct_gap_eV": 3.35, "magnetic_order": "antiferromagnetic", "net_spin_moment_μB_per_formula_unit": 0.0, "largest_atomic_spin_moment_μB": 6.83}, "structure": {"cell": {"a": 12.431}, "sites": [["Gd", "24c", 0.125, 0, 0.25], ["Ga", "16a", 0, 0, 0], ["Ga", "24d", 0.375, 0, 0.25], ["O", "96h", 0.0282, 0.0552, 0.6495]], "relaxed_in": "revPBE+D3", "starting_structure": "a measured one from the Crystallography Open Database", "before_relaxation": {"space_group": "Ia-3d", "cell": {"a": 12.383}, "sites": [["Gd", "24c", 0.125, 0, 0.25], ["Ga", "16a", 0, 0, 0], ["Ga", "24d", 0.375, 0, 0.25], ["O", "96h", 0.0289, 0.0542, 0.6494]]}}, "measured": ["Measured at an unlisted temperature: a = 12.383 Å (Sawada, Journal of Solid State Chemistry, 1997; COD 9013458). The relaxed volume is 1.2% larger. In the measured cell, the relaxed fractional coordinates put every atom within 0.02 Å of its measured place."], "notes_on_the_results": {"notes": ["Relaxed Gd₃Ga₅O₁₂: space group Ia-3d, 80 atoms in the primitive cell, 12.01 Å³ per atom, 7.00 g/cm³", "Neighbours: Gd has 8 O (4 at 2.38 and 4 at 2.47 Å). Ga1 has 6 O at 2.01 Å [GaO₆ octahedron, angles 85 to 95°]. Ga2 has 4 O at 1.86 Å [GaO₄ tetrahedron, angles 100 to 115°]. O has 2 Ga at 1.86 and 2.01 Å (127° apart) and 2 Gd at 2.38 and 2.47 Å. The shortest Gd–Ga distance is 3.11 Å, Ga–Ga 3.47 Å and Gd–Gd 3.81 Å.", "Formation energy: −2.504 eV per atom, from hcp Gd (space group P6_3/mmc, antiferromagnetic in revPBE+D3, unlike the real metal), α-Ga (space group Cmce) and O₂ molecules.", "Magnetism: undecided, since the lowest states are too close to rank with confidence. One has a net moment of 7.0 μB per formula unit, and the results here are for another, which is antiferromagnetic, with no net moment. Spins are opposed in 2/3 of the Gd–Gd pairs at 3.81 Å. The moments within atomic spheres, whose radii are about 0.4 of each atom's shortest bond and so grow with it, are Gd ±6.83 μB.", "This is the lowest state found from 23 collinear starts. On the structure relaxed from parallel spins, rougher runs with fewer k-points give the states these energies in meV per Gd, by the share of Gd–Gd pairs that are opposed: this order (2/3 at 3.81 Å, 1/3 at 5.81 Å and 2/3 at 6.22 Å), −1.0; 2/3 at 3.81 Å, 1/3 at 5.81 Å and all at 6.22 Å, −1.0; 2/3 at 3.81 Å, 5/12 at 5.81 Å and 2/3 at 6.22 Å, −1.0; 2/3 at 3.81 Å, 2/3 at 5.81 Å and none at 6.22 Å, −0.9; parallel, 0. With the full k-points, and relaxed only where that promised a gain, this state lies 1.0 meV per Gd below parallel spins. Relaxing this order promised next to no gain, so its structure is the one to which the parallel start relaxed. The gap depends on the order: in revPBE+D3 and on the same k-points, the other state, with a net moment of 7.0 μB per formula unit, has a gap that is 0.07 eV narrower. The list leaves out further states, from −0.9 up.", "Band gap (revPBE+D3): 3.35 eV, direct, at Γ."]}, "run_times": {"this_calculation": ["The learned potential PET-OMat, first guess at the structure, which DFT may not use (80 atoms): 6 s on 4 vCPUs (AMD EPYC).", "revPBE+D3 single point, 21 runs (spin-polarised): from 27 s (80 atoms, 2×2×2 k-mesh, light settings) to 5.0 min (80 atoms, 4×4×4 k-mesh) on 16 vCPUs, summing to 35 min.", "revPBE+D3 single point, 8 runs (80 atoms, 2×2×2 k-mesh, spin-polarised, light settings): 1.8 to 3.4 min each on 4 vCPUs, summing to 21 min.", "revPBE+D3 relaxation (80 atoms, 3×3×3 k-mesh, spin-polarised, 5 steps): 2.9 min on 16 vCPUs (Intel Xeon).", "revPBE+D3 single point with band energies, 2 runs (80 atoms, 4×4×4 k-mesh, spin-polarised): 6.9 min (bands at 14 k-points) and 7.0 min (bands at 9 k-points) on 16 vCPUs (AMD EPYC).", "s-dftd3, D3 dispersion energies at several volumes (80 atoms): 2 s on 4 vCPUs (AMD EPYC).", "Together these used 15 vCPU-hours."]}}